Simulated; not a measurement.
{"formula": "CsFeMo2O8", "space_group": "P-3m1", "property": "altermagnetism and spin splitting", "method": {"name": "r²SCAN+U (U = 2.5 eV on Fe and 2.7 eV on Mo)", "program": "dft", "known_error": "Its classing of a given order agreed with a second analysis for all 137 antiferromagnets in our tests, so it is as sure as the calculated order and structure."}, "notes": ["These values belong to the calculated collinear order, which may well not be the real one, and another order would have others.", "The remaining notes are on the crystal's structure and ground state.", "In our tests on oxides, the gap in r²SCAN with a U missed measured ones by 0.5 eV on average, and was about as often too wide as too narrow.", "r²SCAN+U can choose the wrong magnetic order, or give one to a crystal that really has none."], "caution": "The crystal's structure or ground state is in some doubt; see the notes after the results.", "values": {"is_altermagnet": false, "largest_spin_moment_within_a_sphere_μB": 4.05}, "structure": {"cell": {"a": 5.726, "c": 8.026}, "sites": [["Cs", "1a", 0, 0, 0], ["Fe", "1b", 0, 0, 0.5], ["Mo", "2d", "1/3", "2/3", 0.2856], ["O", "2d", "1/3", "2/3", 0.0708], ["O", "6i", 0.1626, 0.8374, 0.3535]], "relaxed_in": "r²SCAN+U (U = 2.5 eV on Fe and 2.7 eV on Mo)", "starting_structure": "a calculated one from the Materials Project"}, "ground_state": {"method": "r²SCAN+U", "program": "dft", "energy_above_hull_meV_per_atom": 0, "magnetic_order": "antiferromagnetic", "kind_of_order_is_decided_in_this_method": false}, "notes_on_the_results": {"notes": ["In the calculated order, spins are opposed in 2/3 of the Fe–Fe pairs at 5.73 Å and in all at 8.03 Å. The real crystal's pattern can be another.", "It isn't an altermagnet, since a translation takes one spin's atoms to the other's, which makes the two spins' bands the same at every k-point. None of the orders that were searched is one.", "The remaining notes are on the crystal's structure and ground state.", "The magnetic order is undecided, since the lowest states are too close to rank with confidence.", "The gap depends on the order: in r²SCAN+U and on the same k-points, another state, with a net moment of 5.0 μB per formula unit, has a gap that is 0.20 eV narrower."]}}